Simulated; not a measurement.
{"formula": "SrBi2S4", "space_group": "Pnma", "property": "Bader charges", "method": {"name": "r²SCAN+rVV10, with Bader's analysis of the density", "program": "our DFT code", "known_error": "In our tests on over 100 crystals, our DFT code's and VASP's mean charges of an element differed by 0.01 e in the median, and by about 0.3 e at most, in perchlorates, where our DFT code's match a calculation with all the electrons."}, "notes": ["Sites are numbered by element in the order of the structure's list, and are given only where an element's atoms differ by 0.05 e or more.", "A Bader charge is not an oxidation state: in a salt it's usually smaller, and in an alloy it also counts how the atoms share the space.", "Our own script averages the atoms' charges, and gives any maximum of the density on a bond between two like atoms of a non-metal or metalloid to those atoms.", "The values leave out spin–orbit coupling.", "The remaining notes are on the crystal's structure and ground state.", "Without spin–orbit coupling, the gap in r²SCAN+rVV10 of a compound of Pb, Bi or Po can be far wider than the real one, as it is in PbTe and Bi₂Te₃.", "With spin–orbit coupling a gap in r²SCAN+rVV10 is usually too narrow, so it needn't be nearer the real one than the gap without."], "values": {"mean_charges_e": {"Sr": 1.55, "Bi": 1.4, "S": -1.09}, "charges_of_unlike_sites_e": {"S1": -1.08, "S2": -1.12, "S3": -1.12, "S4": -1.03}, "mean_basin_volumes_Å3": {"Sr": 18.9, "Bi": 21.9, "S": 29.3}}, "structure": {"cell": {"a": 12.122, "b": 4.042, "c": 14.677}, "sites": [["Sr", "4c", 0.2433, 0.25, 0.1624], ["Bi", "4c", 0.0702, 0.25, 0.3882], ["Bi", "4c", 0.0784, 0.25, 0.8995], ["S", "4c", 0.0869, 0.25, 0.5828], ["S", "4c", 0.2892, 0.25, 0.816], ["S", "4c", 0.3646, 0.25, 0.5325], ["S", "4c", 0.4796, 0.25, 0.2838]], "relaxed_in": "r²SCAN+rVV10", "starting_structure": "a guess, made by putting other elements into another crystal's structure, and relaxing or resizing it with learned potentials"}, "ground_state": {"method": "r²SCAN+rVV10", "program": "our DFT code", "energy_above_hull_meV_per_atom": 1, "magnetic_order": "none"}, "notes_on_the_results": {"notes": ["The remaining notes are on the crystal's structure and ground state.", "An estimate puts this formula's other structure higher. It rests on a stored DFT result in our DFT code's r²SCAN+D3, shifted by a fit to the scale of our DFT code's r²SCAN+rVV10. Only the shift depends on a structure that a learned potential relaxed."]}, "run_times": {"this_property": ["Our DFT code, r²SCAN+rVV10 single point with Bader charges (28 atoms, 81 k-points): 26 s on 16 vCPUs (AMD EPYC)."]}}